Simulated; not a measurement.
{"material": "RhSn on c-BN(110)", "family": "contacts to nitride semiconductors", "design": {"semiconductor": "c-BN", "face": "(110)", "contact": "RhSn"}, "name": "RhSn on c-BN(110)", "semiconductor": "c-BN", "semiconductor_face": "(110)", "contact": "RhSn", "contact_structure": "relaxed from COD 1538742", "contact_space_group": "P2_13", "spin": "none, so any magnetic order is left out", "terminating_element": null, "segregated_element": null, "method": "Periodic cells of alternating semiconductor and contact, each with two interfaces and its own orientation of the contact, which takes the strain. The learned potential PET-MAD chose each cell's endings and arrangement. Our DFT code then relaxed all but the semiconductor's middle in r²SCAN (PAW, 480 eV). A barrier joins r²SCAN's Fermi level to the bulk's HSE06 band edges through the electrostatic potential in that middle, with spin–orbit coupling in the valence edge. It and the interface energy are means of the cell's two interfaces. The interface energy is against the bulk semiconductor and the strained contact, whose strain energy is the learned potential's, at the chemical potentials given, which are in the middle of any range that is left free, and against the pure element for any added atoms. That with no reservoir has each cell at the potentials that favour it least, of those that the two crystals allow. A relaxation has settled once its forces are under 0.12 eV/Å and the next step promises under 0.03 eV, or once they are under 0.35 eV/Å and two steps have gained under 0.03 eV.", "check_against_measurements": {"summary": "This method failed its comparison with measurements on such contacts. Against published electron barriers of 13 contacts on GaN and AlN, it was 1.16 eV off (root mean square), though studies of n-type and p-type layers differ by more than that among themselves. Within one study, the difference between two contacts was 1.00 eV off, which is worse than the 0.42 eV of predicting none. AlGaN₂, BN, most compounds and interface energies are unchecked. That comparison came before the search was made to favour stoichiometric faces, and a rerun of most of its cases was still worse than predicting none. The calculated gaps of GaN and AlN are 3.15 and 5.61 eV, against a measured 3.43 (Liu et al., MRS Proceedings) and 6.02 (Physical Review B 82, 075208, 2010). So these values are this method's, and aren't known to be a real contact's.", "properties": {}}, "notes": ["with one cell, the barrier is that of the arrangement found, and another search could give a different one", "every interface is clean and at 0 K; the search lets the outer 3 to 4 Å of each crystal mix, which for a reactive metal can take up most or all of the contact, as that may be only 11 Å thick", "the search is short and can miss the lowest arrangement, and the barriers have no image lowering or band bending", "the k-mesh is shifted to leave out the zone's centre, so states at a band's very edge aren't sampled; a negative barrier means that the Fermi level lies in the band, and its size is rough", "VASP supplied the band edges' small steps from the k-mesh to the true extrema, and the spin–orbit shift", "in choosing the cells, any more or less N than a stoichiometric face has was priced at whichever end of the semiconductor's range of chemical potentials favours it least"], "electron_barrier_eV": 2.85, "hole_barrier_eV": 2.93, "hse06_band_gap_eV": 5.78, "interface_energy_J_per_m2": 3.7, "interface_energy_with_no_reservoir_J_per_m2": 3.81, "values_are": "means over the cells", "cells_without_a_result": 0, "barrier_standard_error_eV": 0.27, "barrier_standard_error_is": "from the 0.27 eV by which such a contact's cells usually scatter", "chemical_potentials_against_the_elements_eV": {"B": -1.32, "N": -1.32, "Rh": -0.52, "Sn": -0.52}, "cells": [{"contact_face": "(110)", "contact_strains_percent": [-0.9, -0.9], "area_angstrom2": 36.9, "formula": "B52N52Rh11Sn12", "electron_barrier_eV": 2.85, "hole_barrier_eV": 2.93, "interface_energy_J_per_m2": 3.7, "rough_electron_barriers_at_the_semiconductors_upper_and_lower_faces_from_the_field_in_its_middle_eV": [2.73, 2.97], "k_mesh": [6, 4, 1], "largest_force_eV_per_angstrom": 0.251, "relaxation_settled": true, "thickest_mixed_layer_angstrom": 0.0, "contact_atoms": 23, "contact_atoms_over_3.6_angstrom_from_the_semiconductors": 14, "structure_from_the_learned_potential": {"lattice_angstrom": [[5.11, 0.0, 0.0], [0.0, 7.227, 0.0], [-2.104, -2.349, 28.738]], "species": ["Rh", "Sn", "Sn", "Sn", "Sn", "Rh", "N", "N", "N", "N", "B", "B", "B", "B", "B", "B", "N", "N", "B", "B", "N", "N", "N", "N", "N", "N", "B", "B", "B", "B", "N", "N", "N", "N", "B", "B", "B", "B", "N", "N", "N", "N", "B", "B", "B", "B", "N", "N", "N", "N", "B", "B", "B", "B", "N", "N", "N", "N", "B", "B", "B", "B", "N", "N", "N", "N", "B", "B", "B", "B", "N", "N", "N", "N", "B", "B", "B", "B", "B", "B", "N", "N", "N", "B", "B", "N", "B", "B", "N", "N", "N", "B", "B", "N", "B", "B", "N", "N", "N", "N", "B", "B", "B", "B", "B", "B", "N", "N", "N", "N", "Rh", "Sn", "Rh", "Sn", "Sn", "Rh", "Sn", "Rh", "Rh", "Rh", "Sn", "Sn", "Sn", "Sn", "Rh", "Rh", "Rh"], "cartesian_positions_angstrom": [[1.472, 5.586, -10.996], [4.989, 3.28, -10.871], [4.104, 6.354, -10.27], [1.649, 0.756, -9.61], [2.496, 3.952, -9.1], [5.05, 4.525, -8.544], [5.108, 2.682, -7.066], [2.561, 2.644, -7.03], [-0.0, 6.263, -7.004], [2.547, 6.267, -7.007], [1.274, 1.933, -6.88], [3.829, 5.526, -6.908], [1.271, 5.529, -6.903], [3.841, 1.989, -6.794], [2.55, -0.019, -5.801], [-0.0, -0.006, -5.785], [1.266, 0.886, -5.796], [3.838, 0.885, -5.798], [-0.002, 3.622, -5.733], [2.551, 3.618, -5.737], [1.277, 4.484, -5.75], [3.826, 4.49, -5.742], [2.553, 6.331, -4.468], [-0.002, 6.326, -4.476], [2.554, 2.7, -4.473], [-0.002, 2.702, -4.475], [1.277, 1.802, -4.451], [3.828, 5.424, -4.446], [1.28, 5.424, -4.45], [3.832, 1.804, -4.443], [3.832, 4.517, -3.194], [3.832, 0.903, -3.194], [1.278, 4.517, -3.194], [1.278, 0.903, -3.194], [0.0, 0.0, -3.194], [0.0, 3.613, -3.194], [2.555, 0.0, -3.194], [2.555, 3.613, -3.194], [0.0, 6.323, -1.916], [0.0, 2.71, -1.916], [2.555, 6.323, -1.916], [2.555, 2.71, -1.916], [1.278, 1.807, -1.916], [1.278, 5.42, -1.916], [3.832, 1.807, -1.916], [3.832, 5.42, -1.916], [1.278, 0.903, -0.639], [1.278, 4.517, -0.639], [3.832, 0.903, -0.639], [3.832, 4.517, -0.639], [2.555, 3.613, -0.639], [2.555, 7.227, -0.639], [5.11, 3.613, -0.639], [5.11, 7.227, -0.639], [2.555, 2.71, 0.639], [2.555, 6.323, 0.639], [0.0, 2.71, 0.639], [0.0, 6.323, 0.639], [3.832, 5.42, 0.639], [3.832, 1.807, 0.639], [1.278, 5.42, 0.639], [1.278, 1.807, 0.639], [3.832, 4.517, 1.916], [3.832, 0.903, 1.916], [1.278, 4.517, 1.916], [1.278, 0.903, 1.916], [0.0, 0.0, 1.916], [0.0, 3.613, 1.916], [2.555, 0.0, 1.916], [2.555, 3.613, 1.916], [0.0, 6.323, 3.194], [0.0, 2.71, 3.194], [2.555, 6.323, 3.194], [2.555, 2.71, 3.194], [1.278, 1.807, 3.194], [1.278, 5.42, 3.194], [3.832, 1.807, 3.194], [3.832, 5.42, 3.194], [2.554, 0.001, 4.455], [5.112, 0.003, 4.458], [3.831, 0.901, 4.47], [1.278, 0.902, 4.47], [3.832, 4.509, 4.467], [-0.0, 3.607, 4.466], [2.557, 3.605, 4.463], [1.278, 4.507, 4.475], [1.277, 5.418, 5.71], [3.837, 5.415, 5.714], [0.004, 6.312, 5.732], [2.554, 6.314, 5.742], [2.556, 2.708, 5.748], [3.829, 1.808, 5.731], [1.282, 1.812, 5.729], [-0.002, 2.704, 5.755], [0.001, 0.002, 6.984], [2.56, 0.002, 7.009], [3.837, 0.868, 7.026], [1.275, 0.873, 7.03], [3.837, 4.49, 7.05], [1.276, 4.486, 7.048], [5.107, 3.606, 7.05], [2.56, 3.585, 7.061], [1.282, 5.572, 8.062], [3.846, 5.56, 8.073], [3.844, 1.887, 8.222], [1.268, 1.897, 8.236], [2.555, 2.652, 8.262], [0.008, 6.269, 8.294], [2.566, 6.226, 8.304], [5.1, 2.695, 8.307], [0.027, 0.64, 9.848], [2.593, 0.478, 10.272], [4.728, 3.365, 10.448], [2.13, 3.897, 11.026], [4.569, 5.758, 11.573], [1.88, 6.423, 12.4], [0.302, 1.549, 12.316], [2.904, 2.138, 13.038], [0.366, 3.961, 13.439], [4.466, 6.822, 14.124], [2.887, 4.578, 14.125], [1.956, 0.349, 14.834], [4.501, 2.131, 15.3], [0.33, 5.138, 16.004], [1.905, 2.886, 15.98], [2.945, 5.772, 16.718], [0.385, 0.358, 17.134]]}, "structure_relaxed_in_r2scan": {"lattice_angstrom": [[5.11, 0.0, 0.0], [0.0, 7.227, 0.0], [-2.105, -2.362, 28.731]], "species": ["Rh", "Sn", "Sn", "Sn", "Sn", "Rh", "N", "N", "N", "N", "B", "B", "B", "B", "B", "B", "N", "N", "B", "B", "N", "N", "N", "N", "N", "N", "B", "B", "B", "B", "N", "N", "N", "N", "B", "B", "B", "B", "N", "N", "N", "N", "B", "B", "B", "B", "N", "N", "N", "N", "B", "B", "B", "B", "N", "N", "N", "N", "B", "B", "B", "B", "N", "N", "N", "N", "B", "B", "B", "B", "N", "N", "N", "N", "B", "B", "B", "B", "B", "B", "N", "N", "N", "B", "B", "N", "B", "B", "N", "N", "N", "B", "B", "N", "B", "B", "N", "N", "N", "N", "B", "B", "B", "B", "B", "B", "N", "N", "N", "N", "Rh", "Sn", "Rh", "Sn", "Sn", "Rh", "Sn", "Rh", "Rh", "Rh", "Sn", "Sn", "Sn", "Sn", "Rh", "Rh", "Rh"], "cartesian_positions_angstrom": [[1.372, 5.602, -10.956], [4.898, 3.337, -10.878], [3.973, 6.372, -10.249], [1.503, 0.804, -9.557], [2.479, 3.983, -9.073], [5.038, 4.565, -8.564], [5.102, 2.706, -7.056], [2.562, 2.665, -7.029], [0.002, 6.266, -6.991], [2.553, 6.286, -6.988], [1.271, 1.916, -6.945], [3.826, 5.534, -6.904], [1.282, 5.541, -6.9], [3.839, 2.003, -6.804], [2.547, 0.003, -5.809], [0.0, 0.012, -5.805], [1.266, 0.904, -5.794], [3.836, 0.908, -5.782], [-0.001, 3.628, -5.752], [2.552, 3.63, -5.748], [1.276, 4.497, -5.745], [3.829, 4.5, -5.734], [2.553, 6.337, -4.464], [-0.002, 6.336, -4.474], [2.552, 2.705, -4.466], [0.0, 2.706, -4.464], [1.276, 1.806, -4.47], [3.829, 5.433, -4.461], [1.278, 5.434, -4.461], [3.831, 1.812, -4.451], [3.832, 4.517, -3.194], [3.832, 0.903, -3.194], [1.278, 4.517, -3.194], [1.278, 0.903, -3.194], [0.0, 0.0, -3.194], [0.0, 3.613, -3.194], [2.555, 0.0, -3.194], [2.555, 3.613, -3.194], [0.0, 6.323, -1.916], [0.0, 2.71, -1.916], [2.555, 6.323, -1.916], [2.555, 2.71, -1.916], [1.278, 1.807, -1.916], [1.278, 5.42, -1.916], [3.832, 1.807, -1.916], [3.832, 5.42, -1.916], [1.278, 0.903, -0.639], [1.278, 4.517, -0.639], [3.832, 0.903, -0.639], [3.832, 4.517, -0.639], [2.555, 3.613, -0.639], [2.555, 7.227, -0.639], [5.11, 3.613, -0.639], [5.11, 7.227, -0.639], [2.555, 2.71, 0.639], [2.555, 6.323, 0.639], [0.0, 2.71, 0.639], [0.0, 6.323, 0.639], [3.832, 5.42, 0.639], [3.832, 1.807, 0.639], [1.278, 5.42, 0.639], [1.278, 1.807, 0.639], [3.832, 4.517, 1.916], [3.832, 0.903, 1.916], [1.278, 4.517, 1.916], [1.278, 0.903, 1.916], [0.0, 0.0, 1.916], [0.0, 3.613, 1.916], [2.555, 0.0, 1.916], [2.555, 3.613, 1.916], [0.0, 6.323, 3.194], [0.0, 2.71, 3.194], [2.555, 6.323, 3.194], [2.555, 2.71, 3.194], [1.278, 1.807, 3.194], [1.278, 5.42, 3.194], [3.832, 1.807, 3.194], [3.832, 5.42, 3.194], [2.554, 0.001, 4.469], [5.11, -0.004, 4.469], [3.834, 0.897, 4.464], [1.275, 0.899, 4.466], [3.832, 4.508, 4.468], [-0.0, 3.604, 4.482], [2.556, 3.601, 4.479], [1.279, 4.508, 4.47], [1.28, 5.418, 5.724], [3.831, 5.417, 5.726], [0.001, 6.313, 5.738], [2.555, 6.318, 5.743], [2.557, 2.701, 5.745], [3.832, 1.803, 5.746], [1.28, 1.803, 5.75], [0.001, 2.704, 5.762], [0.004, 0.012, 7.02], [2.556, 0.016, 7.034], [3.838, 0.881, 7.033], [1.271, 0.888, 7.036], [3.836, 4.503, 7.042], [1.278, 4.502, 7.047], [5.107, 3.624, 7.068], [2.556, 3.585, 7.08], [1.285, 5.574, 8.078], [3.845, 5.549, 8.109], [3.837, 1.894, 8.245], [1.263, 1.895, 8.27], [2.549, 2.659, 8.273], [0.014, 6.284, 8.3], [2.565, 6.239, 8.304], [5.092, 2.717, 8.304], [0.034, 0.63, 9.88], [2.598, 0.503, 10.302], [4.698, 3.37, 10.414], [2.073, 3.919, 11.105], [4.46, 5.748, 11.594], [1.774, 6.438, 12.408], [0.217, 1.53, 12.341], [2.836, 2.147, 13.077], [0.272, 3.939, 13.399], [4.326, 6.823, 14.158], [2.78, 4.594, 14.158], [1.83, 0.368, 14.845], [4.392, 2.153, 15.33], [0.215, 5.161, 16.03], [1.766, 2.931, 15.996], [2.846, 5.808, 16.788], [0.292, 0.38, 17.166]]}}], "notes_on_the_results": {"notes": ["the search could add or remove atoms at the chemical potentials given, as if from a reservoir, and the interface energy includes what that gained; had the two crystals been their only source, with pure elements left over, the same cells would give 3.81 J/m², or less if those elements reacted in turn"]}, "run_times": ["structure search with the learned potential PET-MAD (127 atoms): 923 s on 16 vCPUs (AMD EPYC).", "r²SCAN relaxation in our DFT code (127 atoms): 550 s on 16 vCPUs (Intel Xeon).", "r²SCAN single point in our DFT code (127 atoms): 338 s on 16 vCPUs (Intel Xeon)."]}